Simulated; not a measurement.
{"material": "amorphous Si₇₃Al₁₅Sr₁₂ oxide", "nominal_atomic_percent": {"Al": 5.35, "O": 64.35, "Si": 26.02, "Sr": 4.28}, "how_its_cells_were_made": "The learned potential PET-MAD-S 1.6 cooled 6 melts of about 100 atoms (starting temperature 4100 to 4500 K) at 91 to 98 K/ps, with its pressure corrected to DFT's, to 45% of their starting temperature, and then to 300 K in a few ps. VASP, in r²SCAN+rVV10 without spin, then relaxed each glass's atoms and volume at 0 K. Springs kept the hot anions from pairing. So fast a quench leaves more disorder than a real glass has, and the composition may really crystallise or unmix.", "cell": "Number 3 of 6. One cell's values scatter about the glass's.", "atoms_in_the_cell": {"Al": 6, "O": 65, "Si": 26, "Sr": 4}, "structure": {"method": "A learned potential's quench, last relaxed in r²SCAN+rVV10 by our DFT code.", "cubic_cell_side_angstrom": 11.385, "positions_angstrom": {"Al": [[5.23, 9.6, 3.55], [0.07, 1.18, 3.56], [5.29, 4.94, 0.69], [10.41, 9.85, 4.93], [1.78, 9.69, 10.58], [9.61, 1.44, 5.35]], "O": [[1.87, 5.62, 9.04], [7.56, 4.76, 4.04], [9.73, 2.44, 11.24], [1.0, 3.69, 7.31], [10.74, 1.98, 2.26], [4.12, 1.49, 2.55], [8.34, 3.98, 6.47], [8.79, 3.7, 1.93], [10.12, 8.55, 3.85], [0.72, 9.97, 5.33], [9.15, 0.88, 6.87], [9.34, 9.69, 6.27], [2.94, 6.2, 4.0], [1.86, 5.52, 0.25], [0.43, 6.61, 3.1], [5.22, 8.7, 11.22], [6.06, 3.12, 5.43], [4.17, 8.17, 8.72], [5.91, 10.31, 4.96], [0.02, 3.75, 9.64], [6.57, 5.09, 10.94], [6.27, 3.97, 1.93], [5.99, 8.23, 6.6], [0.93, 4.79, 4.96], [10.23, 0.15, 4.29], [4.04, 6.41, 10.55], [2.65, 3.16, 9.39], [1.86, 7.93, 10.43], [10.13, 7.66, 1.39], [7.69, 8.63, 0.83], [3.83, 0.6, 4.91], [7.15, 10.64, 7.35], [8.99, 2.86, 8.83], [1.66, 0.73, 3.33], [11.27, 2.32, 5.15], [4.15, 3.77, 0.28], [5.9, 10.1, 2.03], [4.65, 5.88, 2.04], [4.48, 4.67, 6.8], [0.14, 10.25, 10.46], [6.43, 7.2, 9.47], [4.36, 1.96, 7.11], [6.65, 10.93, 11.07], [1.9, 4.36, 2.58], [0.82, 9.13, 2.44], [0.28, 10.41, 7.88], [9.3, 10.58, 8.86], [11.0, 1.18, 9.27], [8.4, 2.3, 4.48], [2.46, 10.23, 0.7], [8.69, 6.66, 10.81], [7.9, 6.22, 1.91], [3.02, 7.92, 1.93], [2.89, 10.38, 9.38], [7.98, 5.27, 8.7], [4.73, 10.42, 7.44], [2.48, 2.71, 5.42], [1.87, 2.78, 0.42], [2.5, 9.19, 7.02], [11.15, 4.29, 1.1], [4.85, 7.91, 3.82], [6.46, 3.12, 8.05], [2.09, 0.45, 6.83], [4.2, 1.43, 10.7], [3.4, 10.2, 3.13]], "Si": [[3.56, 9.59, 8.2], [3.25, 2.69, 10.86], [6.41, 9.61, 0.55], [4.99, 7.65, 10.03], [10.12, 3.06, 1.3], [8.78, 10.75, 7.32], [1.41, 4.06, 8.85], [3.22, 0.49, 3.4], [7.62, 3.53, 5.09], [10.86, 10.94, 9.19], [1.02, 3.37, 5.75], [1.46, 5.54, 3.64], [2.36, 6.43, 10.4], [7.65, 4.7, 2.41], [8.62, 7.32, 0.91], [3.92, 7.01, 2.88], [5.28, 3.33, 6.89], [1.37, 4.2, 1.01], [1.36, 10.35, 6.72], [2.36, 9.4, 2.02], [3.18, 1.38, 6.14], [7.44, 6.04, 9.99], [11.04, 8.0, 2.69], [10.3, 2.55, 9.73], [7.97, 3.81, 8.04], [6.02, 9.79, 6.49]], "Sr": [[5.93, 1.38, 1.1], [5.74, 0.61, 9.06], [4.14, 6.94, 6.36], [4.29, 3.7, 3.51]]}}, "density": {"method": "The volume that VASP's r²SCAN+rVV10 gave after the learned potential's quench.", "known_error": "It was 4% from the measured density (root mean square) in 45 oxide glasses and dense films.", "g_per_cm3": 2.57}, "thermal_conductivity": {"method": "Calculated by the harmonic theory of Allen and Feldman, in r²SCAN+rVV10 without spin, by our plane-wave PAW DFT code. That relaxed the cell's atoms again at its volume, to 0.003 eV/Å, and found its force constants by perturbation theory, at 500 eV and Γ. They were interpolated to 4×4×4 wavevectors, with the long-ranged forces of the Born charges. A mode's diffusivity sums its couplings to the others by the heat flux, and we gave that sum's delta function a Gaussian's standard deviation of 1.4 meV, which is four spacings of the lower half of the modes. The modes have Bose–Einstein statistics, and the structure is frozen at every temperature. Anharmonicity, the long free paths of sound waves, any electrons' heat and a film's interfaces are left out.", "known_error": "It usually reads low, and it failed its check on films. For about 55 bulk oxide glasses at room temperature, it gave a median 0.8 of the measured value, and 0.65 to 1.1 for eight in ten. About a quarter of those were measured as diffusivities, which we multiplied by our own heat capacities. For 19 oxide and nitride films the median was 0.8 too, but that range was 0.5 to 1.6, and it predicted the changes between one laboratory's films no better than assuming none. In–Zn and In–Ga–Zn oxides read 0.45 to 0.75, and no oxide of Hf or Zr could be checked. Other temperatures are nearly unchecked, and the cold values can be much lower still, as Si₃N₄'s was at 100 K.", "at_300_k_w_per_m_k": 0.826, "along_x_y_and_z_at_300_k_w_per_m_k": [0.866, 0.696, 0.916], "by_temperature_w_per_m_k": {"100 K": 0.413, "150 K": 0.572, "200 K": 0.684, "250 K": 0.765, "300 K": 0.826, "400 K": 0.911, "500 K": 0.963, "600 K": 0.998}}, "dielectric_response": {"method": "Perturbation theory in r²SCAN+rVV10 by our DFT code, on a shifted 2×2×2 mesh, with the ions' part from the harmonic modes at Γ. One soft mode can dominate that part in a cell.", "known_error": "These weren't themselves checked against measurements. In 356 oxide cells both constants were a median 2% above those of a method in VASP, whose static constant erred by about 25% against measured oxides. That one was 1.6 to 1.8 times too high for five of nine films with much La or Zr, and only 0.4 to 0.6 of the four highest measured constants, those of Nb₂O₅, SrTa₂O₆, LaLuO₃ and a bismuth borate.", "electronic_dielectric_constant": 2.29, "static_dielectric_constant": 5.67, "mean_born_charges_e": {"Al": 2.65, "O": -1.66, "Si": 3.16, "Sr": 2.39}}, "run_times": ["r²SCAN+rVV10 relaxation, perturbation theory with a field and Allen–Feldman sums in our DFT code (101 atoms): 467 s on 16 vCPUs (AMD EPYC)."]}